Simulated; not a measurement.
{"formula": "K2MgH4", "space_group": "I4/mmm", "property": "band gap", "method": {"name": "HSE06, without phonons or spin–orbit coupling, but for the values that name the coupling", "program": "dft"}, "notes": ["HSE06's band edges were sought on its k-mesh, at points where the ground state's bands lie at or near their edges, and where its own levels pointed to a narrower gap. So a place that symmetry doesn't fix is usually taken from those bands, and is only rough.", "Coordinates of k are in the reciprocal axes of the conventional cell."], "values": {"band_gap_eV": 4.51, "gap_type": "indirect", "valence_top_at": "Γ", "conduction_bottom_at": "near k = (0.29, 0.29, 0)", "least_direct_gap_eV": 4.92, "least_direct_gap_at": "near k = (0.5, 0, 0)", "band_gap_with_spin_orbit_eV": 4.51}, "structure": {"cell": {"a": 4.009, "c": 13.529}, "sites": [["K", "4e", 0, 0, 0.3558], ["Mg", "2a", 0, 0, 0], ["H", "4c", 0, 0.5, 0], ["H", "4e", 0, 0, 0.1479]], "relaxed_in": "r²SCAN", "starting_structure": "a measured one, of the deuterated compound, from the Crystallography Open Database"}, "ground_state": {"method": "r²SCAN", "program": "dft", "energy_above_hull_meV_per_atom": 0, "band_gap_eV": 4.03, "magnetic_order": "none"}, "notes_on_the_results": {"notes": ["Spin–orbit coupling doesn't change the gap in r²SCAN on this structure, and so is taken not to change HSE06's."], "on_the_method": {"known_error": "In our tests on crystals other than halides to which it gave 4 to 6 eV, HSE06 missed 14 measured band gaps by 0.4 eV on average, nearly always too narrow, and 28 edges of absorption by as much, either way."}}, "run_times": {"this_property": ["HSE06 single point with band energies (7 atoms, 75 k-points, bands at 7 k-points): 7 s on 16 vCPUs (AMD EPYC).", "r²SCAN+SOC single point with band energies (7 atoms, 100 k-points, with a search for the band edges over many further k-points): 6 s on 16 vCPUs (AMD EPYC).", "Together these used 3.5 vCPU-minutes.", "Of these, the runs added for a study of the band edges with spin–orbit coupling (methods run: r²SCAN+SOC) used 96 vCPU-seconds.", "A calculation may also rest on runs that weren't added for it."]}}